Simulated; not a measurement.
{"step": "Al(CH3CH(CH2)CH3)2(Cp)* → Al(CH3CH(CH2)CH3)2* + (Cp)*", "abbreviations": {"CH3CH(CH2)CH3": "isobutyl, C4H9", "Cp": "cyclopentadienyl, C5H5"}, "face": "θ-CuAl₂(001)", "about": "Part of a network of reactions for the thermal atomic layer deposition of CuAl2 on itself. The slab was cut from the crystal at rev-vdW-DF2's lattice (a = 6.044, c = 4.870 Å), and is 7.1 Å thick, with its lowest 55% of atoms held and Al outermost. In rev-vdW-DF2 it had the lowest surface energy of 29 endings of 9 low-index faces that aren't polar, each in its smallest cell, at chemical potentials midway between those of the film's equilibria with its two neighbouring solids. In rev-vdW-DF2's tests of this slab with Cl, CO and an adatom, a finer k-mesh than the energies' moved an energy of adsorption by up to 0.07 eV (5.8%), a wider cell (where the site was the same) by 0.02 eV (1.8%), and more held layers by 0.10 eV (8.0%), where the percentages are of those energies' mean size. The film is taken to be this form of the crystal, though it may grow in another, or be amorphous.", "method": "Plane-wave PAW DFT in our DFT code. rev-vdW-DF2 made the structures and vibrations, from starts that learned potentials proposed, and r²SCAN+rVV10, optB88-vdW and RPBE are single points on those structures. optB88-vdW is close kin to rev-vdW-DF2, so their agreement shows little, and RPBE has no dispersion, so it binds large fragments too weakly. A star marks what is adsorbed. Each fragment is alone in its cell on a clean face, where a film that grows is crowded and rough. Energies are electronic, with no zero-point energy unless they say so. The slab is Al80Cu30, with its lowest 60 atoms held, in a cell of 1.83 nm² by 27.5 Å, with a dipole correction. Its k-mesh is 2×2 shifted for structures and 3×3 for energies, which are extrapolated from a Gaussian smearing of 0.2 eV. Each energy had a search for lower electronic states. rev-vdW-DF2's also tested for a magnet, and the other methods have spin only where it found one. Wavenumbers are with the slab held still, so by the reduced mass the stretch of a bond to one of its atoms is too low, by up to about half where that atom is much the lighter. Reactants and products are each at their lowest found, and apart, from runs that aren't among those timed here. Free molecules and solids were relaxed in rev-vdW-DF2 too, in cells and meshes of their own, and each method has one cutoff for them and the slab. Atoms count as bonded within 1.22 times the sum of their covalent radii plus 0.1 Å, and hollows of different stacking aren't told apart.", "search": "The learned potential PET-MAD began 32 scans, and refined the lowest, which it also tried at 24 other places. Another learned potential climbed from 32 copies of the lowest tops. DFT tried 5 of the lowest paths, and a lower one may exist. Moves between sites and conformers are taken to be faster than the step. One calculator jumped between all these structures, which is the likely cause of any warning on its trajectory's energy.", "known_errors": ["Against 15 barriers of small molecules on Ru, Rh, Ir and NiAl, derived from measurements (three are those of functionals that match molecular beams, one of them RPBE), the mean absolute error was 0.41 eV (46% of the mean size) in rev-vdW-DF2, 0.50 (55%) in r²SCAN+rVV10, 0.35 (39%) in optB88-vdW and 0.16 (18%) in RPBE. On average rev-vdW-DF2 put the 7 from the gas 0.56 eV (77%) too low, the 5 splittings on the surface 0.29 eV (31%) too low and the 3 recombinations 0.28 eV (22%) too high. In rev-vdW-DF2, 29 differences between them of over 0.2 eV (0.87 on average) were 58% off, and 86% had the right sign. So rev-vdW-DF2 missed our pass mark (0.2 eV and 25%, with differences under 50% off and 85% right in sign). RPBE met it. Trends between faces are barely tested. No measured case had a halogen, a precursor or a large ligand, or was on Mo or a silicide.", "In all 26 whole reactions that were checked against tabulated enthalpies (of metal halides, carbonyls and RuO₄), all four methods put the way from the gaseous precursor to the film too far uphill, by a mean 1.6 to 1.9 eV a molecule (47% to 57% of the mean size). Their spread doesn't show this error, and how it's shared among the steps is unknown.", "A random 162 steps were searched again on PET-MAD alone, about three times as hard and from another seed. In rev-vdW-DF2 its top was over 0.1 eV lower (about 14% of a typical barrier) in 24, and that much higher in 11. Only 10 of the lower ones were converged saddles that lead to the products, and those were at most 0.5 eV lower.", "As a test of the program alone, VASP made r²SCAN+rVV10 single points on the same structures for 1099 steps of smaller fragments without spin. Its barriers differed from our DFT code's by a mean 0.004 eV (0.6% of their mean size), and by at most 0.03."], "outcome": "In DFT a rough band between a minimum of the reactants and one of the products showed no saddle above both, so the top is the highest minimum on it.", "top_above_the_reactants_eV": {"rev-vdW-DF2": 0.03, "r²SCAN+rVV10": 0.03, "optB88-vdW": -0.03, "RPBE": -0.06, "range": "0.09 eV, of values near zero (0.06 eV without RPBE)"}, "top_above_the_free_molecule_eV": {"rev-vdW-DF2": -1.23, "r²SCAN+rVV10": -1.25, "optB88-vdW": -1.44, "RPBE": 0.44, "range": "1.88 eV, 172% of their mean size (0.21 eV without RPBE)", "signs": "differ, but only by RPBE's"}, "reaction_energy_eV": {"rev-vdW-DF2": -0.34, "r²SCAN+rVV10": -0.22, "optB88-vdW": -0.34, "RPBE": -0.65, "range": "0.43 eV, 111% of their mean size (0.12 eV without RPBE)", "signs": "agree"}, "rates": {"about": "By transition-state theory, at kT/h over the highest in free energy of the top and the two sides, with no tunnelling, diffusion or count of equivalent paths. Where two fragments meet, a constant is per site, and is to be multiplied by both coverages. The adsorbate's atoms vibrate harmonically on a rigid slab, with imaginary modes and those under 50 cm⁻¹ raised to that, which understates the entropy of what is loosely bound.", "°C": [200, 300, 400], "forward": {"rev-vdW-DF2_zero_point_change_to_the_top_eV": 0.01, "rev-vdW-DF2_prefactor_over_the_top_at_300_°C_per_s": "1.1e+13", "log10_rate_constant_per_s": {"rev-vdW-DF2": [12.6, 12.8, 12.9], "r²SCAN+rVV10": [12.6, 12.7, 12.8], "optB88-vdW": [13.0, 13.1, 13.1], "RPBE": [13.0, 13.1, 13.1], "range": [0.4, 0.4, 0.3], "range_without_RPBE": [0.4, 0.4, 0.3]}}, "backward": {"rev-vdW-DF2_zero_point_change_to_the_top_eV": -0.02, "rev-vdW-DF2_prefactor_over_the_top_at_300_°C_per_s": "2.6e+11", "log10_rate_constant_per_s": {"rev-vdW-DF2": [7.6, 8.3, 8.8], "r²SCAN+rVV10": [9.0, 9.4, 9.7], "optB88-vdW": [8.1, 8.7, 9.1], "RPBE": [4.8, 6.0, 6.8], "range": [4.2, 3.4, 2.9], "range_without_RPBE": [1.4, 1.1, 0.9]}}, "from_the_gas": {"about": "Of an ideal gas that is trapped at every collision, and then either leaves or takes this step, on 15 sites a nm².", "collisions_per_site_and_s_at_10_Pa": [5600.0, 5100.0, 4700.0], "log10_chance_per_collision": {"rev-vdW-DF2": [0.0, 0.0, 0.0], "r²SCAN+rVV10": [0.0, 0.0, 0.0], "optB88-vdW": [0.0, 0.0, 0.0], "RPBE": [-11.7, -10.7, -10.0], "range": [11.7, 10.7, 10.0], "range_without_RPBE": [0.0, 0.0, 0.0]}}}, "in_rev-vdW-DF2": {"apart": {"Al(CH3CH(CH2)CH3)2(Cp)*": "Al to 1 Al; C to 1 Al (×2)", "Al(CH3CH(CH2)CH3)2*": "Al to 2 Al", "(Cp)*": "C to 1 Al"}, "along_the_path": {"before": {"eV_against_the_top_on_the_structures_mesh": 0.0, "parting_Al1–C34_Å": 2.61, "bonded": "Al to 1 Al; C to 1 Al (×3)"}, "top": {"eV_against_the_top_on_the_structures_mesh": 0.0, "parting_Al1–C34_Å": 2.61, "bonded": "Al to 1 Al; C to 1 Al (×3)"}, "after": {"eV_against_the_top_on_the_structures_mesh": -0.25, "parting_Al1–C34_Å": 4.29, "bonded": "Al to 2 Al; C to 1 Al (×3)"}}, "at_the_top": {"bonds_to_the_slab_Å": {"Al1–Al(s)": [2.62], "C28–Al(s)": [2.04], "C30–Al(s)": [2.04], "C36–Al(s)": [2.06]}, "own_bonds_Å": {"Al1–C2": 2.01, "C2–C5": 1.54, "C5–C7": 1.53, "C5–C11": 1.53, "Al1–C15": 2.01, "C15–C18": 1.54, "C18–C20": 1.53, "C18–C24": 1.53, "C28–C30": 1.55, "C30–C32": 1.47, "C32–C34": 1.37, "C28–C36": 1.55, "C34–C36": 1.5}, "bader_charge_e": -1.68, "bader_charges_e": {"Al1": 1.82, "C2": -0.65, "C5": 0.08, "C7": 0.02, "C11": 0.02, "C15": -0.65, "C18": 0.09, "C20": 0.01, "C24": 0.03, "C28": -0.62, "C30": -0.57, "C32": -0.05, "C34": -0.22, "C36": -0.55}, "work_function_eV": {"clean": 4.06, "with_it": 3.99}, "largest_move_of_a_slab_atom_Å": 0.64, "wavenumbers_cm-1": "13 31 41 49 54 63 69 72 111 127 130 157 162 183 193 211 238 239 242 263 269 315 337 340 363 371 387 407 414 539 565 583 597 630 661 685 698 779 795 811 845 856 888 900 902 923 927 928 937 943 957 979 980 996 997 1036 1039 1051 1059 1134 1141 1145 1151 1156 1179 1191 1203 1225 1267 1280 1294 1303 1306 1340 1341 1360 1361 1379 1386 1424 1426 1432 1434 1444 1446 1448 1450 1486 2724 2804 2848 2858 2869 2888 2901 2908 2914 2923 2928 2945 2949 2961 2975 2980 2982 2982 2989 2990 3002 3027 3099", "structure_Å": "Al1 0.00 0.00 2.85; C2 -0.49 1.88 3.37; H3 -1.37 2.22 2.78; H4 -0.84 1.84 4.43; C5 0.61 2.94 3.27; H6 0.92 3.00 2.19; C7 0.10 4.34 3.65; H8 -0.21 4.36 4.70; H9 0.88 5.10 3.50; H10 -0.77 4.62 3.03; C11 1.87 2.58 4.06; H12 2.63 3.37 3.98; H13 2.33 1.64 3.70; H14 1.63 2.45 5.13; C15 1.13 -0.99 4.19; H16 1.16 -0.31 5.07; H17 2.15 -0.96 3.77; C18 0.85 -2.42 4.68; H19 -0.17 -2.45 5.12; C20 0.88 -3.43 3.53; H21 1.87 -3.42 3.04; H22 0.70 -4.46 3.89; H23 0.13 -3.20 2.76; C24 1.83 -2.83 5.78; H25 2.86 -2.83 5.38; H26 1.61 -3.84 6.16; H27 1.80 -2.13 6.62; C28 -4.17 -2.02 1.87; H29 -4.81 -2.49 2.65; C30 -4.20 -0.48 2.09; H31 -5.19 -0.06 2.37; C32 -3.13 -0.23 3.08; H33 -3.05 0.68 3.66; C34 -2.26 -1.28 3.11; H35 -1.51 -1.45 3.89; C36 -2.68 -2.34 2.15; H37 -2.52 -3.37 2.51; Al(s) 0.50 -0.29 0.30; Al(s) -4.82 -2.77 0.09; Al(s) -3.80 0.39 0.29; Al(s) -1.70 -2.27 0.34"}}, "notes": ["Whatever has over nine atoms other than H is in a wider cell than the rest. Each energy is taken against its own cell's clean slab.", "In RPBE the reactant lies above the free molecule at this structure, so that method's rates here mean little.", "No barrier was sought between the gas and its adsorbed state.", "In RPBE the top lies below the reactants or the products, so the barrier is only the rise to the higher of those."], "run_times": ["a search for a fragment's poses with the learned potential PET-MAD (147 atoms): 1,954 s on 16 vCPUs (Intel Xeon).", "a search for a step's saddles with the learned potential PET-MAD (147 atoms): 3,262 s on 16 vCPUs (Intel Xeon).", "rev-vdW-DF2 search for a saddle and its ends in our DFT code, with the learned potential PET-MAD choosing the steps, 2 runs (147 atoms): 1,879 to 2,510 s each on 16 vCPUs (AMD EPYC, Intel Xeon).", "rev-vdW-DF2 relaxation of a slab in our DFT code (110 atoms): 31 s on 16 vCPUs (AMD EPYC).", "rev-vdW-DF2 single point on a slab in our DFT code, with a search for lower electronic states, 3 runs (110 to 147 atoms): 26 to 293 s each on 16 vCPUs (AMD EPYC).", "r²SCAN+rVV10 single point on a slab in our DFT code, with a search for lower electronic states, 2 runs (110 to 147 atoms): 165 to 206 s each on 16 vCPUs (AMD EPYC).", "optB88-vdW single point on a slab in our DFT code, with a search for lower electronic states, 2 runs (110 to 147 atoms): 61 to 88 s each on 16 vCPUs (AMD EPYC).", "RPBE single point on a slab in our DFT code, with a search for lower electronic states, 2 runs (110 to 147 atoms): 47 to 135 s each on 16 vCPUs (AMD EPYC, Intel Xeon).", "searches for saddles and their ends with a learned potential, and not DFT (147 atoms): 24 s on one shared H100.", "rev-vdW-DF2 force constants of an adsorbate by finite differences in our DFT code, 7 runs (147 atoms): 832 to 1,232 s each on 16 vCPUs (AMD EPYC, Intel Xeon)."]}